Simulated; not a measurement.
{"formula": "MgS", "space_group": "P6_3/m", "property": "refractive index and optical absorption", "method": {"name": "r²SCAN+rVV10 by independent particles, moved to HSE06's gap, without excitons, local fields, phonons or spin–orbit coupling", "program": "dft", "known_error": "In our tests on 54 crystals with direct gaps over 1.2 eV, it missed the refractive index measured below the gap by 3% on average, while Abbe numbers were about a quarter too high, and absorption near the edge was often only half the measured."}, "notes": ["The remaining notes are on the crystal's structure and ground state.", "The gap in r²SCAN+rVV10 is typically 20 to 30% too narrow, by our tests."], "structure": {"cell": {"a": 9.57, "c": 4.105}, "sites": [["Mg", "6h", 0.0703, 0.4141, 0.25], ["S", "6h", 0.0883, 0.6832, 0.25]], "relaxed_in": "r²SCAN+rVV10", "starting_structure": "a calculated one from the Alexandria database"}, "values": {"refractive_index_at_long_wavelengths": 1.82, "electronic_permittivity": 3.33, "refractive_index_at_589_nm": 1.87, "refractive_index_at_589_nm_by_polarisation": {"across c": 1.86, "along c": 1.89}, "birefringence_at_long_wavelengths": 0.019, "birefringence_at_589_nm": 0.021, "abbe_number": 26, "onset_of_direct_absorption_at_1_per_μm_eV": 4.77, "onset_above_band_gap_eV": 0.1, "onset_of_direct_absorption_at_10_per_μm_eV": 5.47, "direct_absorption_at_589_nm_per_μm": 0, "efficiency_of_an_ideal_solar_cell_0.5_μm_thick_by_direct_absorption_percent": 0.0}, "measured": ["Measured on MgS (rock salt, Fm-3m): electronic permittivity 5.1.", "Measured on MgS (rock-salt, Fm-3m): electronic permittivity 5.11.", "Measured on MgS (Fm-3m): refractive index 2.271 (at 589 nm, 298 K).", "Measured on MgS (Fm-3m): refractive index 2.268 (at 589 nm, 298 K).", "Measured on MgS (B1, Fm-3m): refractive index 2.271 (at 589 nm)."], "ground_state": {"method": "r²SCAN+rVV10", "program": "dft", "energy_above_hull_meV_per_atom": 151, "magnetic_order": "none"}, "notes_on_the_results": {"notes": ["Every transition is moved up by 0.57 eV, which makes the least direct gap 4.69 eV, as in HSE06. The band gap in HSE06 is 4.67 eV, and without phonons nothing is absorbed between the two.", "The transition across r²SCAN+rVV10's least direct gap, at Γ, is allowed: its Kane energy 2|p|²/m is 2.98 eV, as a mean over polarisations (0.00 across c and 8.9 along c).", "Some polarisation reaches 1 per μm at 4.70 eV, and at 4.86 eV all of them do, a spread of 0.16 eV. By axis, it is first reached at 4.86 eV across c and 4.70 eV along c.", "Up to 12 eV, the mean ε₂, smoothed by 0.1 eV, has a peak of 7.1 at 7.0 eV.", "The onsets share the error of HSE06's gap. In our tests on crystals other than halides to which it gave 4 to 6 eV, HSE06 missed 14 measured band gaps by 0.4 eV on average, nearly always too narrow, and 28 edges of absorption by as much, either way.", "The remaining notes are on the crystal's structure and ground state.", "The crystal lies 151 meV per atom above another structure of this formula, a measured one (COD 9008672) in space group Fm-3m."]}, "run_times": {"this_property": ["HSE06 single point with band energies (12 atoms, 20 k-points, bands at 6 k-points): 17 s on 16 vCPUs (AMD EPYC).", "r²SCAN+rVV10 single point with independent-particle optics (12 atoms, 63 k-points, 107 bands, k·p interpolation between the k-points): 40 s on 4 vCPUs (AMD EPYC).", "r²SCAN+rVV10 single point with independent-particle optics (12 atoms, 63 k-points, 1 k-point for the optics, 29 empty bands): 15 s on 4 vCPUs (AMD EPYC).", "Together these used 8.2 vCPU-minutes."]}}